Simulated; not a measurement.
{"formula": "PbBi2S4", "space_group": "Pnma", "property": "the elastic constants, and the bulk, shear and Young's moduli", "method": {"name": "small strains, starting from the crystal as relaxed in vdW-DF3-opt2", "program": "VASP 6.6.1", "run_in": "vdW-DF3-opt2", "as_run": ["VASP strained the relaxed crystal, in vdW-DF3-opt2."], "in_general": "The cell is strained slightly along each independent direction, its atoms are relaxed, and the elastic constants are read from the stresses, in the ground state's own method and magnetic order. The moduli are Hill's means for a dense polycrystal at 0 K. They say how a perfect crystal gives at first, and nothing of when it yields or breaks. Our DFT code, VASP or ABINIT gives the forces and stresses, and our own scripts fit the constants to them. Outside our DFT code they also relax the atoms, and they correct VASP's stress for its cutoff."}, "notes": ["VASP strained the relaxed crystal, in vdW-DF3-opt2."], "values": {"bulk_modulus_in_GPa": 54, "shear_modulus_in_GPa": 27, "Young's_modulus_in_GPa": 69}, "structure": {"cell": {"a": 11.72, "b": 4.087, "c": 14.579}, "sites": [["Pb", "4c", 0.2497, 0.25, 0.1527], ["Bi", "4c", 0.0658, 0.25, 0.8911], ["Bi", "4c", 0.1046, 0.25, 0.4039], ["S", "4c", 0.0167, 0.25, 0.2145], ["S", "4c", 0.0542, 0.25, 0.5919], ["S", "4c", 0.2631, 0.25, 0.8], ["S", "4c", 0.3346, 0.25, 0.5126]], "relaxed_in": "vdW-DF3-opt2", "starting_structure": "a measured one from the Crystallography Open Database"}, "notes_on_the_results": {"notes": ["Elastic constants in GPa (atoms relaxed under strains of about 1%, x along a and y in the plane of a and b): C₁₁ = 80.3, C₁₂ = 35.7, C₁₃ = 32.0, C₂₂ = 92.2, C₂₃ = 44.8, C₃₃ = 87.3, C₄₄ = 37.4, C₅₅ = 24.2, C₆₆ = 25.7.", "A polycrystal, by Hill's mean: bulk modulus 53.5 GPa, shear modulus 26.8 GPa, Young's modulus 69.0 GPa, Poisson's ratio 0.29."]}, "run_times": {"this_calculation": ["The learned potential PET-OMat, finite-difference Hessian to precondition DFT's relaxation, 7 runs (28 atoms): 10 to 12 s each on 4 vCPUs (Intel Xeon), summing to 75 s.", "VASP, vdW-DF3-opt2 relaxation in a fixed cell for the elastic constants, 7 runs (28 atoms, 32 k-points): from 8.3 min (2 steps) to 16 min (4 steps) on 32 vCPUs (AMD EPYC), summing to 88 min.", "Together these used 47 vCPU-hours."]}}